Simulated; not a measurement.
{"formula": "Nb2Co2AlBi", "space_group": "I-42d", "property": "Bader charges", "method": {"name": "r²SCAN, with Bader's analysis of the density", "program": "our DFT code", "known_error": "In our tests on over 100 crystals, our DFT code's and VASP's mean charges of an element differed by 0.01 e in the median, and by about 0.3 e at most, in perchlorates, where our DFT code's match a calculation with all the electrons."}, "notes": ["A Bader charge is not an oxidation state: in a salt it's usually smaller, and in an alloy it also counts how the atoms share the space.", "Our own script averages the atoms' charges, and gives any maximum of the density on a bond between two like atoms of a non-metal or metalloid to those atoms.", "The values leave out spin–orbit coupling.", "The remaining notes are on the crystal's structure and ground state.", "r²SCAN puts the magnetic metals Cr, Fe and Co too low in energy beside many of their compounds, so one that has been made can seem unstable, most of all where that element is among its competing phases.", "In an intermetallic compound, boride, carbide or silicide of a transition metal, the gap in r²SCAN can be too wide as well as too narrow."], "values": {"mean_charges_e": {"Nb": 1.06, "Co": -1.69, "Al": 1.61, "Bi": -0.37}, "mean_basin_volumes_Å3": {"Nb": 15.9, "Co": 19.1, "Al": 8.3, "Bi": 24.1}}, "structure": {"cell": {"a": 5.896, "c": 11.782}, "sites": [["Nb", "8c", 0, 0, 0.2409], ["Co", "8d", 0.2343, 0.25, 0.125], ["Al", "4a", 0, 0, 0], ["Bi", "4b", 0, 0, 0.5]], "relaxed_in": "r²SCAN", "starting_structure": "a calculated one from the Open Quantum Materials Database"}, "ground_state": {"method": "r²SCAN", "program": "our DFT code", "energy_above_hull_meV_per_atom": 144, "magnetic_order": "none"}, "run_times": {"this_property": ["Our DFT code, r²SCAN single point with Bader charges (12 atoms, 200 k-points): 48 s on 4 vCPUs (AMD EPYC)."]}}